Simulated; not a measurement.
{"formula": "KPO2NH", "space_group": "R-3", "property": "core-level shift in X-ray photoemission", "of": {"line": "P 2p", "reference": "CoP, in space group 62"}, "method": {"name": "r²SCAN without spin–orbit coupling, with a core electron taken out of one atom in a supercell of 72 atoms, and the valence electrons relaxed (ΔSCF). Our own script subtracts the reference crystal's result", "program": "VASP 6.6.1, with our DFT code and pydefect 0.10.1 for a charged supercell's images", "known_error": "In our tests on 16 lines of oxides with a gap, 11 shifts were 0.4 to 1.5 eV above the measured ones, by 1.1 on average, and the others, which were Ti's and those of the narrow-gap Bi₂O₂Se, were up to 0.8 below them."}, "notes": ["The hole leaves the supercell charged. The screening part includes a correction of +0.85 eV for its periodic images, with the electrons' permittivity of 2.4 to 2.5 that our DFT code gives in r²SCAN.", "Where P is bonded to oxygen or fluorine, as here, its line is less sure than usual. In our tests on oxides, a second code's shifts differed from VASP's by 0.3 to 0.5 eV.", "Counted from the valence band's top, as the known error's measurements of such crystals are too, a shift tells as much of that top as of the atom's charge. Counted from the Fermi level, as most spectra are, the line would lie higher by up to that top's real distance from the conduction band. The top is r²SCAN's, whose error differs between kinds of state, so a small shift between two crystals with unlike tops may be the functional's.", "A positive shift is a higher binding energy than the reference's. The initial-state part is from the level's depth in the ground state, and the screening part is positive where the hole is screened less well than in the reference. Satellites, vibrations and surfaces are left out.", "The level's depth is from the crystal's own cell, and the screening part from two runs of the supercell with the same settings, with the hole and without. There the hole's atom is a species of its own, and the others may have softer PAW files.", "The reference was calculated at its measured structure.", "The remaining notes are on the crystal's structure and ground state.", "The gap in r²SCAN is typically 20 to 30% too narrow, by our tests."], "values": {"binding_energy_from_the_valence_band_top_eV": 130.72, "binding_energy_shift_eV": 1.22, "initial_state_part_eV": -1.59, "screening_part_eV": 2.81, "counted_from": "the valence band's top", "reference_counted_from": "the Fermi level"}, "structure": {"cell": {"a": 12.641, "c": 10.174}, "sites": [["K", "18f", 0.0376, 0.2636, 0.0902], ["P", "18f", 0.0229, 0.1472, 0.6976], ["O", "18f", 0.029, 0.1749, 0.8411], ["O", "18f", 0.0392, 0.2437, 0.6], ["N", "18f", 0.0211, 0.1332, 0.3379], ["H", "18f", 0.0284, 0.1696, 0.43]], "relaxed_in": "r²SCAN", "starting_structure": "a calculated one from the Materials Project"}, "ground_state": {"method": "r²SCAN", "program": "our DFT code", "energy_above_hull_meV_per_atom": 0, "magnetic_order": "none"}, "run_times": {"this_property": ["Our DFT code, r²SCAN DFPT permittivity and Born charges with their ground state (36 atoms, 3×3×3 k-mesh, further k-points of its own for the field's response): 20 s on 16 vCPUs (AMD EPYC).", "pydefect, image-charge correction: 1 s on 4 vCPUs (AMD EPYC).", "Its runs, timed or not, include those on its reference."]}}